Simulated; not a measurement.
{"property": "how strain changes a hop's barrier", "host": "monoclinic HfO2", "formula": "HfO2", "defect": "an interstitial Au", "symbol": "Au_i", "method": "Plane-wave PAW DFT, in a supercell of 144 sites with one k-point away from Γ, Gaussian smearing of 0.01 eV and no symmetry, at 0 K and without vibrations, dispersion or spin–orbit coupling. The starts are the lowest form and the highest saddle of the lowest path for long-range travel that a search with elastic bands had found in r²SCAN, without strain and with an older build. r²SCAN relaxed the atoms to 0.005 eV/Å without strain, and to 0.01 at each strain of the series. The saddle, to twice those forces, came from a minimum-mode search that tested its curvature and order once but not its ends, and was mostly followed by relaxations across that mode and our own Newton steps along it. HSE06 and PBEsol each moved the atoms again, without strain. Each method has its own lattice and elastic constants, and its cutoff's middle is 570 eV in r²SCAN, 510 eV in HSE06 and 510 eV in PBEsol. Each relaxed cell was searched for lower electronic states. A strained one starts from the unstrained structure and magnetic order, so another form may come lower under strain. Dipoles come from the stress less the perfect supercell's, averaged over the defect's own symmetry. Charged formation energies have Kumagai and Oba's correction, with r²SCAN's static permittivity and its slope in the strain. Their dipoles take the band edge's own slope, in place of the program's estimated offset. A barrier is a plain difference of energies.", "known_error": "This kind missed its check against measurements. The main methods missed five measured migration volumes, all small, by 93% of their mean size on average. Only one was in a host with a gap, germanium, where r²SCAN has the right sign but over twice the size. No saddle's anisotropy was checked. A migration volume can depend on the supercell's size, mostly in oxides and Ge. In r²SCAN a larger supercell changed 13 of 77 migration volumes by over 10% and 0.5 Å³, with a median of 19% among those. Ten of them were among the 32 in oxides, and two among the five in Ge.", "definitions": "Strain and stress are positive in tension. The conventional cell's a lies along x and its b in the plane of x and y, and tensors are listed as xx, yy, zz, yz, xz and xy. The elastic dipole is minus the formation energy's slope in the strain, with the atoms' chemical potentials fixed. The relaxation volume is that energy's slope in the pressure, where 1 Å³ is 6.24 meV/GPa. It's the crystal's change of volume at a fixed number of sites. An atom's listed neighbours are only its nearest, and may leave out bonds that are over about a tenth longer. A charged defect's values depend on where its electrons go, and have the Fermi level tied to the valence band's top unless they name the conduction band. Where a strain splits either edge, dipoles and slopes take its mean. The barrier is the saddle's energy over the lowest form's, which needn't lie beside it, and leaves out the defect's formation. The migration dipole is the saddle's less the mean over the lowest form's orientations, and a positive migration volume means that pressure raises the barrier. Under biaxial strain the crystal is a film on the named plane with a free face, and under uniaxial stress a bar along the named direction with free sides, both by linear elasticity.", "notes": ["Another path's top lay within 0.15 eV of this saddle, and could come lower under strain.", "This charge needn't be the stable one at a given Fermi level."], "host_crystal": {"space_group": "P2_1/c", "a_b_c_Å": {"r²SCAN": [5.113, 5.182, 5.295], "HSE06": [5.127, 5.174, 5.302], "PBEsol": [5.096, 5.177, 5.271]}, "β_in_r²SCAN_degrees": 99.5, "volume_per_atom_Å3": {"r²SCAN": 11.53, "HSE06": 11.56, "PBEsol": 11.43}, "bulk_modulus_GPa": {"r²SCAN": 195, "HSE06": 209, "PBEsol": 185}, "elastic_constants_in_r²SCAN_GPa": {"C11": 346, "C12": 180, "C13": 97, "C15": 48, "C22": 431, "C23": 173, "C25": -9, "C33": 280, "C35": 8, "C44": 96, "C46": -11, "C55": 100, "C66": 142}, "band_gap_eV": {"r²SCAN": 4.59, "HSE06": 5.72, "PBEsol": 3.97}, "gap_under_pressure_meV_per_GPa": {"r²SCAN": 5.4, "HSE06": 0.4, "PBEsol": 9.3}}, "lowest_form": {"charge": 3, "net_spin_μB": 0, "structure_in_r²SCAN": {"point_group_within_0.1_Å": "-1", "in_words": "One Au lies between the sites, with 4 O at 1.98 Å and 2 Hf at 2.64 Å. The host's other largest moves are Hf by 0.38 Å and Hf by 0.38 Å.", "nearest_atoms_Å": ["Au 0.00 0.00 0.00", "O 0.51 1.71 -0.86", "O 0.06 -0.90 -1.76", "O -0.51 -1.71 0.86", "O -0.06 0.90 1.76", "Hf 2.00 0.21 -1.72", "Hf -2.00 -0.21 1.72"]}, "Bader_charges_and_volumes_in_r²SCAN": "Au +1.04 e and 13.8 Å³; the perfect host's Hf +2.73 e and 9.8 Å³; the perfect host's O -1.36 e and 12.4 Å³", "elastic_dipole_eV": {"r²SCAN": [15.6, 24.0, 15.8, 0.8, -4.4, 1.0], "HSE06": [16.2, 23.8, 18.1, 0.5, -4.8, 1.3], "PBEsol": [13.6, 22.8, 13.4, 0.7, -3.7, 1.0]}, "relaxation_volume_Å3": {"r²SCAN": 14.2, "HSE06": 14.5, "PBEsol": 13.1}, "relaxation_volume_with_the_Fermi_level_at_the_conduction_band_Å3": {"r²SCAN": 16.8, "HSE06": 14.7, "PBEsol": 17.6}}, "saddle": {"charge": 3, "net_spin_μB": 0, "structure_in_r²SCAN": {"point_group_within_0.1_Å": "1", "in_words": "One Au lies between the sites, with 3 O at 1.90 to 1.97 Å and 1 Hf at 2.74 Å. One Hf lies between the sites, with 6 O at 1.99 to 2.27 Å and 1 Au at 2.79 Å. A site of Hf, which in the perfect crystal has 7 neighbours at a mean 2.15 Å, is empty, with 7 O at 2.12 to 2.43 Å from its middle. The host's other largest moves are O by 0.85 Å and Hf by 0.34 Å.", "nearest_atoms_Å": ["Hf 0.73 0.06 -1.25", "Au -0.61 0.12 1.19", "O -0.73 2.00 0.95", "O 0.70 -1.04 2.03", "O -1.76 -1.48 1.26", "O 1.08 -1.80 -0.67", "O 1.73 0.81 0.31", "O -0.80 1.36 -1.51", "O 1.41 -0.75 -3.07", "O 1.90 1.59 -2.16", "O -1.12 -1.19 -1.67", "Hf -3.03 0.19 2.45"]}, "Bader_charges_and_volumes_in_r²SCAN": "Au +0.92 e and 15.6 Å³; Hf +2.59 e and 9.7 Å³", "elastic_dipole_eV": {"r²SCAN": [16.1, 41.9, 27.5, 2.0, -0.1, -0.5], "HSE06": [17.2, 42.4, 30.8, 1.7, -1.1, -0.1], "PBEsol": [14.1, 39.2, 24.2, 2.1, 0.8, -0.6]}, "relaxation_volume_Å3": {"r²SCAN": 19.5, "HSE06": 20.7, "PBEsol": 17.8}, "relaxation_volume_with_the_Fermi_level_at_the_conduction_band_Å3": {"r²SCAN": 22.1, "HSE06": 20.9, "PBEsol": 22.3}}, "hop": {"largest_moves_between_its_ends": "Au by (1.2, 0.1, 0.5) Å, Hf by (0.6, 0.3, -1.1) Å and O by (0.7, -0.6, 0.0) Å", "barrier_eV": {"r²SCAN": 3.84, "HSE06": 4.07, "PBEsol": 3.65}, "migration_dipole_eV": {"r²SCAN": [0.6, 17.9, 11.7, 2.0, 4.3, -0.5], "HSE06": [1.0, 18.6, 12.8, 1.7, 3.7, -0.1], "PBEsol": [0.5, 16.4, 10.9, 2.1, 4.5, -0.6]}, "migration_volume_Å3": {"r²SCAN": 5.3, "HSE06": 6.2, "PBEsol": 4.8}, "slopes_of_the_barrier": {"meV_per_%_of_biaxial_strain": {"(0 0 1)": {"r²SCAN": -60, "HSE06": -66, "PBEsol": -54}}, "meV_per_%_of_strain_under_uniaxial_stress": {"[1 0 0]": {"r²SCAN": 97, "HSE06": 95, "PBEsol": 92}}}, "classical_rates_with_an_assumed_prefactor_of_1e13_per_s": {"at_400_°C": {"log10_of_hops_per_s": {"r²SCAN": -15.8, "HSE06": -17.5, "PBEsol": -14.3}, "factor_at_1_GPa_of_pressure": {"r²SCAN": 0.56, "HSE06": 0.51, "PBEsol": 0.6}, "range_of_the_methods_in_decades": 3.2}, "at_1000_°C": {"log10_of_hops_per_s": {"r²SCAN": -2.2, "HSE06": -3.1, "PBEsol": -1.5}, "factor_at_1_GPa_of_pressure": {"r²SCAN": 0.74, "HSE06": 0.7, "PBEsol": 0.76}, "range_of_the_methods_in_decades": 1.7}}}, "agreement_of_the_methods": "Each of the defect's volumes and slopes has 3 methods. Of the 7 that aren't close to zero, they agree on every sign, and their range is a median 14% of the largest size.", "series_in_r²SCAN": {"hydrostatic_pressure": {"volume_change_%": [-1.5, 0.0, 1.5], "pressure_GPa": [2.81, 0.0, -3.03], "lowest_form": {"mean_distance_from_Au_to_its_4_nearest_O_Å": [1.977, 1.979, 1.982]}, "saddle": {"mean_distance_from_Au_to_its_3_nearest_O_Å": [1.935, 1.937, 1.94]}, "barrier_eV": [3.932, 3.841, 3.738]}, "biaxial_strain_on_(0 0 1)": {"strain_%": [-2.0, -1.0, 0.0, 1.0, 2.0], "stress_GPa": [-8.93, -4.41, 0.0, 4.25, 8.31], "volume_change_per_unit_strain": 1.05, "lowest_form": {"mean_distance_from_Au_to_its_4_nearest_O_Å": [1.98, 1.979, 1.979, 1.979, 1.979]}, "saddle": {"mean_distance_from_Au_to_its_3_nearest_O_Å": [1.934, 1.936, 1.937, 1.938, 1.937]}, "barrier_eV": [3.903, 3.887, 3.841, 3.767, 3.659]}, "uniaxial_stress_along_[1 0 0]": {"strain_%": [-1.0, 0.0, 1.0], "stress_GPa": [-2.36, 0.0, 2.48], "volume_change_per_unit_strain": 0.52, "lowest_form": {"mean_distance_from_Au_to_its_4_nearest_O_Å": [1.981, 1.979, 1.978]}, "saddle": {"mean_distance_from_Au_to_its_3_nearest_O_Å": [1.936, 1.937, 1.938]}, "barrier_eV": [3.742, 3.841, 3.935]}}, "run_times": ["r²SCAN relaxation and search for lower states of the perfect supercell, in the DFT code (144 atoms): 178 s on 16 vCPUs (AMD EPYC).", "r²SCAN relaxation and search for lower states, in the DFT code (145 atoms): 206 s on 16 vCPUs (Intel Xeon).", "r²SCAN relaxations and searches for lower states under strain of the perfect supercell, in the DFT code, 3 runs (144 atoms): 237 to 475 s each on 16 vCPUs (AMD EPYC).", "r²SCAN relaxations and searches for lower states under strain, in the DFT code (145 atoms): 1,176 s on 16 vCPUs (AMD EPYC).", "r²SCAN saddle search and search for lower states, in the DFT code (145 atoms): 745 s on 16 vCPUs (AMD EPYC).", "r²SCAN saddle searches and searches for lower states under strain, in the DFT code (145 atoms): 2,561 s on 16 vCPUs (AMD EPYC).", "HSE06 relaxation and search for lower states of the perfect supercell, in the DFT code (144 atoms): 42 s on one H200.", "HSE06 relaxation and search for lower states, in the DFT code (145 atoms): 44 s on one H200.", "HSE06 saddle search and search for lower states, in the DFT code (145 atoms): 61 s on one H200.", "PBEsol relaxation and search for lower states of the perfect supercell, in the DFT code (144 atoms): 105 s on 8 vCPUs (AMD EPYC).", "PBEsol relaxation and search for lower states, in the DFT code (145 atoms): 192 s on 8 vCPUs (Intel Xeon).", "PBEsol saddle search and search for lower states, in the DFT code (145 atoms): 425 s on 8 vCPUs (Intel Xeon)."]}